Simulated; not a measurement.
{"formula": "Yb3P2S8", "space_group": "P-3m1", "property": "band gap", "method": {"name": "HSE06, without phonons or spin–orbit coupling, but for the values that name the coupling", "program": "dft", "known_error": "In our tests on two compounds of divalent ytterbium, HSE06's gap without spin–orbit coupling was 0.3 and 0.85 eV narrower than the measured one."}, "notes": ["The change that spin–orbit coupling makes to the gap is from HSE06 made self-consistent with it.", "HSE06 puts ytterbium's filled 4f levels too high, so a gap that starts from them is too narrow, and far too narrow with the coupling.", "The remaining notes are on the crystal's structure and ground state.", "r²SCAN binds trivalent Yb too weakly, by about 0.6 eV for each Yb atom beyond its usual error, and divalent YbCl₂ by 0.4, in our tests against measurement."], "caution": "The crystal's structure or ground state is in some doubt; see the notes after the results.", "structure": {"cell": {"a": 8.186, "c": 5.94}, "sites": [["Yb", "3e", 0.5, 0, 0], ["P", "2d", "1/3", "2/3", 0.3929], ["S", "2d", "1/3", "2/3", 0.7522], ["S", "6i", 0.1953, 0.8047, 0.2853]], "relaxed_in": "r²SCAN+rVV10", "starting_structure": "a calculated one from the Open Quantum Materials Database"}, "values": {"band_gap_eV": 1.04, "gap_type": "direct", "valence_top_at": "A", "conduction_bottom_at": "A", "least_direct_gap_eV": 1.04, "band_gap_with_spin_orbit_eV": 0.5, "gap_type_with_spin_orbit": "indirect", "valence_top_with_spin_orbit_at": "Γ", "least_direct_gap_with_spin_orbit_eV": 0.54}, "ground_state": {"method": "r²SCAN+rVV10", "program": "dft", "energy_above_hull_meV_per_atom": 101, "band_gap_eV": 0.0, "band_gap_with_spin_orbit_eV": 0.0, "magnetic_order": "none"}, "notes_on_the_results": {"notes": ["The structure was relaxed as a metal's, since r²SCAN+rVV10 leaves it no gap.", "The remaining notes are on the crystal's structure and ground state.", "r²SCAN puts ytterbium's filled 4f states too high, which often closes a gap. In that functional the crystal's electrons nearly fill whole bands, so the real one may well be a semiconductor.", "Spin–orbit coupling takes the ground state's density of states at the Fermi level from 0.50 to 0.33 per eV per atom. So large a change may come from a sharp peak, and is then unreliable."]}, "run_times": {"this_property": ["HSE06 single point with band energies, 3 runs (13 atoms): from 65 s (18 k-points, bands at 3 k-points) to 1.8 min (36 k-points, bands at 3 k-points) on 16 vCPUs, summing to 4.4 min.", "r²SCAN+SOC single point with band energies (13 atoms, 96 k-points, with a search for the band edges over many further k-points): 26 s on 16 vCPUs (Intel Xeon).", "HSE06+SOC single point with band energies, 2 runs (13 atoms, 36 k-points): 7.2 min (bands at 2 k-points) and 8.1 min (bands at 4 k-points) on 32 vCPUs (Intel Xeon).", "r²SCAN single point, 2 runs (13 atoms): 13 s (36 k-points) and 28 s (252 k-points) on 4 vCPUs (Intel Xeon).", "r²SCAN single point with band energies (13 atoms, 175 k-points, bands at 108 k-points): 12 s on 16 vCPUs (Intel Xeon).", "Together these used 9.6 vCPU-hours."]}}